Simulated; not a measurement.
{"formula": "As2P", "space_group": "C2/m", "property": "spin–orbit splittings at the band edges", "method": {"name": "r²SCAN with spin–orbit coupling", "program": "dft", "known_error": "In our tests on 11 semiconductors with no atom heavier than tellurium, r²SCAN's split-off energies were typically 5% under the measured ones (in Carrier and Wei, arXiv:cond-mat/0403409), while its gaps are usually too narrow, and its spin splittings have had only one test against measurement (Sakano et al., arXiv:1205.3005)."}, "notes": ["The bands, and so the gap, were made self-consistent with spin–orbit coupling, with no atom moved.", "The crystal has an inversion, which with time reversal keeps every level twofold, so no band's spins are split.", "Coordinates of k are in the reciprocal axes of the conventional cell.", "The remaining notes are on the crystal's structure and ground state.", "The gap in r²SCAN+rVV10 is typically 20 to 30% too narrow, by our tests."], "caution": "The crystal's structure or ground state is in some doubt; see the notes after the results.", "values": {"r²SCAN_gap_without_the_coupling_eV": 1.16, "r²SCAN_gap_with_the_coupling_eV": 1.15, "valence_top_at": "Γ", "conduction_bottom_at": "zone-boundary point k = (1, 0, −0.5)", "valence_spin_splitting_meV": 0, "valence_spin_splitting_coefficient_α_eV_Å": 0, "conduction_spin_splitting_meV": 0, "conduction_spin_splitting_coefficient_α_eV_Å": 0}, "structure": {"cell": {"a": 13.554, "b": 3.495, "c": 7.327, "beta": 117.38}, "sites": [["As", "4i", 0.0669, 0, 0.4279], ["As", "4i", 0.3224, 0, 0.0627], ["P", "4i", 0.3149, 0, 0.3777]], "relaxed_in": "r²SCAN+rVV10", "starting_structure": "a calculated one from the Alexandria database"}, "ground_state": {"method": "r²SCAN+rVV10", "program": "dft", "energy_above_hull_meV_per_atom": 68, "magnetic_order": "none"}, "notes_on_the_results": {"notes": ["Without the coupling, neither edge is a threefold level that lies clear of the other bands, so no split-off energy is given.", "The remaining notes are on the crystal's structure and ground state.", "Another structure of this formula, one from Alexandria in space group Cm, lies 26 meV per atom below the crystal."]}, "run_times": {"this_property": ["r²SCAN single point, 2 runs (6 atoms): 5 s (64 k-points) and 9 s (240 k-points) on 4 vCPUs (AMD EPYC).", "r²SCAN single point with band energies, 4 runs (6 atoms, 64 k-points): from 6 s (bands at 11 k-points) to 10 s (bands at 113 k-points) on 4 vCPUs (AMD EPYC), summing to 30 s.", "r²SCAN+SOC single point with band energies (6 atoms, 64 k-points, with a search for the band edges over many further k-points): 8 s on 16 vCPUs (AMD EPYC).", "Together these used 5.1 vCPU-minutes."]}}